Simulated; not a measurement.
{"formula": "VP2O4Cl7", "space_group": "P-1", "property": "spin–orbit splittings at the band edges", "method": {"name": "r²SCAN with spin–orbit coupling", "program": "dft", "known_error": "In our tests on 11 semiconductors with no atom heavier than tellurium, r²SCAN's split-off energies were typically 5% under the measured ones (in Carrier and Wei, arXiv:cond-mat/0403409), while its gaps are usually too narrow, and its spin splittings have had only one test against measurement (Sakano et al., arXiv:1205.3005)."}, "notes": ["The bands, and so the gap, were made self-consistent with spin–orbit coupling, with no atom moved.", "The crystal has an inversion, which with time reversal keeps every level twofold, so no band's spins are split.", "Coordinates of k are in the reciprocal axes of the conventional cell.", "The remaining notes are on the crystal's structure and ground state.", "In a crystal of molecules, the gap in r²SCAN+rVV10 was typically 35 to 45% narrower than by G₀W₀ in our tests."], "values": {"r²SCAN_gap_without_the_coupling_eV": 2.11, "r²SCAN_gap_with_the_coupling_eV": 2.11, "valence_top_at": "zone-boundary point k = (−0.5, 0.5, 0.5)", "conduction_bottom_at": "Γ", "valence_spin_splitting_meV": 0, "valence_spin_splitting_coefficient_α_eV_Å": 0, "conduction_spin_splitting_meV": 0, "conduction_spin_splitting_coefficient_α_eV_Å": 0}, "structure": {"cell": {"a": 7.955, "b": 8.156, "c": 10.137, "alpha": 94.76, "beta": 103.22, "gamma": 106.36}, "sites": [["V", "2i", 0.1046, 0.1596, 0.3094], ["P", "2i", 0.1747, 0.8542, 0.4925], ["P", "2i", 0.2881, 0.2483, 0.82], ["O", "2i", 0.0134, 0.7884, 0.5481], ["O", "2i", 0.145, 0.0991, 0.7316], ["O", "2i", 0.2033, 0.0248, 0.4419], ["O", "2i", 0.2724, 0.326, 0.3524], ["Cl", "2i", 0.0884, 0.7474, 0.8374], ["Cl", "2i", 0.1568, 0.6693, 0.344], ["Cl", "2i", 0.1809, 0.0194, 0.1478], ["Cl", "2i", 0.2064, 0.372, 0.9573], ["Cl", "2i", 0.4023, 0.8716, 0.6327], ["Cl", "2i", 0.3939, 0.425, 0.7138], ["Cl", "2i", 0.4975, 0.1882, 0.9291]], "relaxed_in": "r²SCAN+rVV10", "starting_structure": "a calculated one from the Materials Project"}, "ground_state": {"method": "r²SCAN+rVV10", "program": "dft", "energy_above_hull_meV_per_atom": 0, "magnetic_order": "none"}, "notes_on_the_results": {"notes": ["Without the coupling, neither edge is a threefold level that lies clear of the other bands, so no split-off energy is given."]}, "run_times": {"this_property": ["r²SCAN single point (28 atoms, 18 k-points): 18 s on 4 vCPUs (Intel Xeon Platinum 8488C).", "r²SCAN single point (28 atoms, 75 k-points): 28 s on 16 vCPUs (Intel Xeon).", "r²SCAN single point with band energies, 3 runs (28 atoms, 18 k-points): from 14 s (bands at 15 k-points) to 50 s (bands at 88 k-points) on 16 vCPUs (Intel Xeon), summing to 87 s.", "r²SCAN+SOC single point with band energies (28 atoms, 18 k-points, with a search for the band edges over many further k-points): 41 s on 16 vCPUs (Intel Xeon).", "Together these used 43 vCPU-minutes."]}}